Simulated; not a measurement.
{"formula": "SrAl12", "space_group": "I4/mmm", "property": "plasma frequency and Fermi velocity", "method": {"name": "r²SCAN", "program": "The DFT code and BoltzTraP2 26.3.1", "known_error": "In our tests on 28 metals, its plasma frequencies missed the measured ones by 13% in the median and were mostly too high, most of all in the magnets Fe and FeSn, at 1.7 and 2.6 times the measured."}, "notes": ["BoltzTraP2 interpolated the bands from 4001 irreducible k-points. The sums over the Fermi surface are at 300 K, without spin–orbit coupling. The plasma frequency is Drude's, unscreened. All electrons are taken to have one mean free path λ, which isn't calculated. Correlations that make electrons heavier are left out."], "values": {"plasma_frequency_eV": 7.19, "rms_fermi_velocity_1e5_m_per_s": 9.51, "resistivity_times_mean_free_path_1e-16_ohm_m2": 9.61, "lowest_plasma_frequency_eV": 6.91, "highest_plasma_frequency_eV": 7.73, "resistivity_times_mean_free_path_along_best_axis_1e-16_ohm_m2": 8.55, "resistivity_times_mean_free_path_along_worst_axis_1e-16_ohm_m2": 10.2}, "structure": {"cell": {"a": 9.352, "c": 5.379}, "sites": [["Sr", "2a", 0, 0, 0], ["Al", "8f", 0.25, 0.25, 0.25], ["Al", "8i", 0.3562, 0, 0], ["Al", "8j", 0.2718, 0.5, 0]], "relaxed_in": "r²SCAN", "starting_structure": "a calculated one from the Alexandria database"}, "ground_state": {"method": "r²SCAN", "program": "dft", "energy_above_hull_meV_per_atom": 51, "magnetic_order": "none"}, "notes_on_the_results": {"notes": ["The plasma frequency is 6.91 eV in the ab plane and 7.73 along c, with a root mean square of 7.19. On their own k-mesh, these sums have 0.40 states per eV and atom at the Fermi level.", "The resistivity times λ is 10.2 × 10⁻¹⁶ Ω m² in the ab plane and 8.55 along c, with a harmonic mean of 9.61."]}, "run_times": {"this_property": ["r²SCAN single point with band energies (13 atoms, 180 k-points, bands at 42 k-points): 11 s on 4 vCPUs (AMD EPYC).", "r²SCAN single point with band energies, 12 runs (13 atoms, 180 k-points): from 5 s (bands at 94 k-points) to 23 s (bands at 1,334 k-points) on 16 vCPUs (AMD EPYC), summing to 2.8 min.", "BoltzTraP2, band interpolation and Boltzmann transport, 5 runs (13 atoms, 9 bands): from 10 s (42 irreducible k-points) to 33 s (1,503 irreducible k-points) on 4 vCPUs (Intel Xeon), summing to 90 s.", "BoltzTraP2, band interpolation and Boltzmann transport (13 atoms, 9 bands, 4,001 irreducible k-points): 1.8 min on 32 vCPUs (AMD EPYC).", "Together these used 1.8 vCPU-hours."]}}